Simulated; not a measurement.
{"formula": "Ca4Te3S", "space_group": "P2/c", "property": "refractive index and optical absorption", "method": {"name": "r²SCAN+rVV10 by independent particles, moved to HSE06's gap, without excitons, local fields, phonons or spin–orbit coupling", "program": "dft", "known_error": "In our tests on 54 crystals with direct gaps over 1.2 eV, it missed the refractive index measured below the gap by 3% on average, while Abbe numbers were about a quarter too high, and absorption near the edge was often only half the measured."}, "notes": ["If p, d or f levels of Te form a band edge, spin–orbit coupling mixes them, which can brighten a weak or forbidden transition, though not one that parity forbids.", "The onsets share the error of HSE06's gap. In our tests on 150 semiconductors to which it gave 1 to 4 eV, HSE06 missed the measured gap by 0.3 eV on average, and was up to about 1 eV too narrow in ionic ones.", "The remaining notes are on the crystal's structure and ground state.", "The gap in r²SCAN+rVV10 is typically 20 to 30% too narrow, by our tests.", "With spin–orbit coupling a gap in r²SCAN+rVV10 is usually too narrow, so it needn't be nearer the real one than the gap without."], "caution": "Some of these results are doubtful; see the notes after them.", "structure": {"cell": {"a": 7.588, "b": 8.762, "c": 7.561, "beta": 109.51}, "sites": [["Ca", "4g", 0.2569, 0.1373, 0.0126], ["Ca", "4g", 0.2701, 0.3855, 0.4957], ["Te", "2e", 0, 0.1262, 0.25], ["Te", "2e", 0, 0.6234, 0.25], ["Te", "2f", 0.5, 0.8733, 0.25], ["S", "2f", 0.5, 0.3797, 0.25]], "relaxed_in": "r²SCAN+rVV10", "starting_structure": "a calculated one from the Alexandria database"}, "values": {"refractive_index_at_long_wavelengths": 2.38, "electronic_permittivity": 5.67, "refractive_index_at_589_nm": 2.54, "birefringence_at_long_wavelengths": 0.004, "birefringence_at_589_nm": 0.002, "abbe_number": null, "onset_of_direct_absorption_at_1_per_μm_eV": 3.25, "onset_above_band_gap_eV": 0.99, "onset_of_direct_absorption_at_10_per_μm_eV": 3.46, "direct_absorption_at_589_nm_per_μm": 0, "efficiency_of_an_ideal_solar_cell_0.5_μm_thick_by_direct_absorption_percent": 1.8}, "ground_state": {"method": "r²SCAN+rVV10", "program": "dft", "energy_above_hull_meV_per_atom": 45, "magnetic_order": "none"}, "notes_on_the_results": {"notes": ["Every transition is moved up by 0.43 eV, which makes the least direct gap 2.26 eV, as in HSE06. That is also its band gap.", "The transition across r²SCAN+rVV10's least direct gap, at Γ, is forbidden or nearly so: its Kane energy 2|p|²/m is under 0.01 eV. The first transition at that point whose mean Kane energy is 1 eV or more lies 1.00 eV higher.", "Direct absorption that is under 1 per μm, but can still matter in a thick piece, begins at the least direct gap of 2.26 eV.", "The polarisations' onsets lie close together: their spread, from where one reaches 1 per μm to where all do, is 0.03 eV.", "Up to 9 eV, the mean ε₂, smoothed, has a peak of 9.3 at 6.2 eV.", "The mean index rises by 0.1437 from 656 to 486 nm, for an Abbe number of 10.8, which doesn't count, since the crystal absorbs at or near those wavelengths.", "Sunlight (AM1.5G) offers 9.5 mA/cm² above the band gap of 2.26 eV, of which a film 500 nm thick on a mirror, with no reflection at its front, absorbs 1.0. With only the radiative loss of a perfect absorber with that gap, a film's efficiency would be 1.8%.", "Spin–orbit coupling, which is left out, narrows the least direct gap by 0.24 eV, and may move the onsets by as much. The absorption at 589 nm could then be much stronger."]}, "run_times": {"this_property": ["HSE06 single point with band energies (16 atoms, 3×3×3 k-mesh, bands at 4 k-points): 47 s on 16 vCPUs (AMD EPYC).", "r²SCAN+rVV10 single point with independent-particle optics, 2 runs (16 atoms, 40 k-points): 46 s (1 k-point for the optics, 71 empty bands) and 21 min (124 empty bands) on 4 vCPUs (AMD EPYC).", "Together these used 1.7 vCPU-hours."]}}